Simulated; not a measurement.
{"subject": "A step of wet etching: the Si–C bond of SiF₃–CH₂SiH₃, attacked in water by H₂O₂ with F⁻, as an oxidant, with 3 further water molecules", "context": "The cluster is a free molecule that stands for one site of SiC or SiCO, with no lattice to hold it. The etchant is met in buffered HF with H₂O₂. Clusters and etchants are crossed systematically, so this needn't be a workable etch, and one step's rate isn't a film's etch rate.", "cluster_smiles": "F[Si:1](F)(F)[CH2:2][SiH3]", "etchant_smiles": "[OH:3][OH:4].[F-]", "numbered_atoms": "1 is the centre, 2 leaves it, and 3 or an atom like it attacks, and parts from 4. Protons on N, O, S and halogens are free to move, so the names are of the starting forms.", "total_charge": -1, "method": {"search": "A learned potential (OrbMol-v2), with a correction for the solvent that we fitted to DFT, searched at random for the complexes, intermediates and saddles, with protons passing directly or by way of the other molecules. It kept only paths on which the named etchant breaks the named bond, though a water may bind the centre too, and which leave the cluster's other bonds whole. So an attack by another of the molecules, on another bond or on a capping group may be faster. Most of that search ran on a quicker network that we taught to copy the potential, which then refined the lowest. All structures are closed shells, so no path by way of radicals, or of the solid's own electrons and holes, was searched.", "structures_and_vibrations": "B3LYP-D4 in PySCF, in a C-PCM continuum of water with SMD's radii (but at least 2 Å for metals), then converged the lowest candidates, followed each saddle downhill to both its ends by relaxations in short steps, and gave the vibrations, by differences of its forces. Its basis is def2-SVP on H to F, and def2-TZVP on heavier atoms without the main groups' f functions, with diffuse functions on N, chalcogens and halogens. Every structure, vibration and energy here is from DFT or beyond. ", "energies": "Final energies are single points by PySCF, in the def2-TZVPD basis with density fitting, in SMD's continuum of water at 25 °C, with SMD18's radii for Br and I and at least 2 Å for each metal. Elements past Kr have def2's scalar-relativistic core potentials, and there is no other relativity, no spin–orbit coupling and no counterpoise correction. The second continuum is C-PCM, with 1.2 times the van der Waals radii (1.32 Å for H, and at least 2.4 Å for metals) and no surface tensions. The values in a vacuum are on the same structures. There most ions with two or more negative charges don't bind their last electrons, which only the basis holds in. CCSD(T) is a composite estimate of its basis limit in a vacuum, with ωB97M-V's solvation energy added: Hartree–Fock in quadruple zeta, MP2's correlation extrapolated from triple and quadruple zeta (both by PySCF), and Psi4's DLPNO-CCSD(T) less its local MP2 in triple zeta, with its normal cut-offs, but for a tight one on pairs and looser ones on triples. The bases are jun-cc-pV(n+d)Z for H, B to F and Al to Cl, cc-pwCVnZ for the d block, and aug-cc-pwCVnZ less its highest diffuse shell for the heavier p block, with core potentials from Cu on. The d block's outer cores and the heavier p block's d shells are correlated, and other cores are frozen. On 14 small reactions of ours, the local approximation was 0.014 eV (0.6% of their mean size) from canonical CCSD(T) on average, and at most 0.04 eV (3%), and bound every complex a little too weakly.", "charges_and_bond_orders": "Charges, Wiberg's bond orders (both in intrinsic atomic orbitals) and frontier levels are ωB97M-V's in SMD. Atoms are numbered by their lines in that point's own structure, and angles are in degrees.", "free_energies": "A free energy adds to each method's energy the zero-point and thermal terms of a rigid rotor and harmonic oscillator, with Grimme's free-rotor entropy for soft modes, at 1 mol/L. Each state is the lowest arrangement that was found for it, with no symmetry number or entropy of conformers, so values are for one bond. Changes of conformer and of hydrogen bonds, the moves of protons away from an intermediate's centre or within the reactants' and products' complexes, and a metal's uptake of water are all taken to be fast.", "barriers_and_rates": "The barrier is the largest rise in free energy along the path, from the separate reactants, their complex, or any intermediate that is reached before that rise's top. B3LYP-D4, with estimated thermal terms, judges which minima off the path are so reached. But where such a minimum seemed deep enough to raise the barrier, and its way in lay within about 30 kJ/mol of that top, ωB97M-V at 25 °C settles it for all methods. Every method's barrier is along the path that is lowest by ωB97M-V, which needn't be its own lowest. Rates are Eyring's, with no tunnelling or recrossing. The continuum is that of pure water at 25 °C at every temperature, which is a rough stand-in for a hot or concentrated bath, and its own entropy is counted in the energy. Bringing molecules together costs a gas's entropy here, so a barrier from the separate reactants probably grows too fast with temperature, by roughly 15 kJ/mol in 100 K, and these rates give no reliable activation energy."}, "known_errors": "These calculations missed their check against measurements, in every method. On 31 measured rates of molecules in water, ωB97M-V's barriers are 13 kJ/mol (17%) off on average, which is over a hundredfold in rate. It orders 49 of 53 clearly different pairs of molecules' rates rightly, but its differences are about as far off as the measured ones are large. Against 19 etch rates of Si, Ge and their compounds, each taken as one site's barrier, it's 27 kJ/mol (30%) off, and orders only 16 of 21 clear pairs rightly, so it doesn't predict selectivities. Its 22 activation energies are 30 kJ/mol (51%) too low on average. No molecule tested an oxidation, fluoride's attack on Si, or any bond of Si or Ge but Si–O, and nothing tested HfO₂, ZrO₂, a low-k film or any III–V compound but AlN. In our oxidations by peroxides, ωB97M-V is on average 14 kJ/mol (about 12% of the barrier) above CCSD(T) at 100 highest saddles whose O–O is over 1.7 Å, by up to 49, but on average level with it at 292 shorter ones. So a barrier with a long O–O is probably too high, and its choice between two mechanisms with unlike O–O lengths is unreliable. The products' complex is the lowest oxidised form that was found, which may lie further steps beyond the last saddle. In our own tests, three new searches in place of the one, with an earlier and less thorough way of following them up, moved 102 barriers by 4 kJ/mol (6%) on average, 13 of them by over 10, and by at most 26. Converging and vibrating the structures again in a triple-zeta basis on every atom moved 21 smaller cases' barriers by 1.2 kJ/mol (1.4%) on average, and by at most 4. The forces leave out the grid's response. Adding it, on a finer grid, moved 34 structures' free energies by 0.3 kJ/mol on average (0.4% of a typical barrier), and by at most 3.", "separate_reactants": {"about": "The zero of every level is the cluster alone at 1 mol/L, and the etchant together with its waters at 1 mol/L, each in the continuum. That leaves out the coming together of F⁻ and H₂O₂ from a dilute bath, whose free energy is −6 kJ/mol by ωB97M-V at 1 mol/L, from three waters round each. The etchant's waters are arranged as in a further search, for forms with fewer hydrogen bonds, whose softer vibrations lower the free energy. ", "cluster": {"centre": "Si2", "centre's_charge": 2.04, "centre's_neighbours": [{"atoms": "Si2–C5", "group": "CH₂(Si), which leaves", "length_ang": 1.812, "bond_order": 0.83, "charge": -1.17}, {"atoms": "Si2–F1", "group": "F", "length_ang": 1.598, "bond_order": 0.65, "charge": -0.57, "hydrogen_bonds_accepted": 0, "angle_from_the_leaving_atom": 113}, {"atoms": "Si2–F3", "group": "F", "length_ang": 1.598, "bond_order": 0.65, "charge": -0.57, "hydrogen_bonds_accepted": 0, "angle_from_the_leaving_atom": 113}, {"atoms": "Si2–F4", "group": "F", "length_ang": 1.598, "bond_order": 0.66, "charge": -0.57, "hydrogen_bonds_accepted": 0, "angle_from_the_leaving_atom": 114}], "highest_filled_eV": -11.621, "lowest_empty_eV": 0.844}, "etchant_with_its_waters": {"molecules": "H₂O₂ + F⁻ + 3 H₂O", "highest_filled_eV": -10.671, "imaginary_modes_counted_as_real_per_cm": ["10i"]}}, "mechanism": "oxidation in several steps", "lowest_path_found": [{"point": "the reactants' complex", "molecules": "Si₂CH₅F₃ + H₂O₂ + F⁻ + 3 H₂O", "free_energy_at_25_C_kJ_per_mol": {"ωB97M-V": 42.2, "PBE0-D3(BJ)": 44.4, "r²SCAN-D4": 36.8, "LC-ωPBE-D3(BJ)": 48.5, "ωB97M-V in C-PCM": 40.4}, "energy_without_thermal_terms_by_ωB97M-V_kJ_per_mol": -32.2, "centre": "Si2", "centre's_charge": 1.99, "centre's_neighbours": [{"atoms": "Si2–C5", "group": "CH₂(Si), which leaves", "length_ang": 1.819, "bond_order": 0.83, "charge": -1.15}, {"atoms": "Si2–F1", "group": "F", "length_ang": 1.613, "bond_order": 0.63, "charge": -0.59, "hydrogen_bonds_accepted": 0, "angle_from_the_leaving_atom": 108}, {"atoms": "Si2–F3", "group": "F", "length_ang": 1.602, "bond_order": 0.64, "charge": -0.57, "hydrogen_bonds_accepted": 0, "angle_from_the_leaving_atom": 117}, {"atoms": "Si2–F4", "group": "F", "length_ang": 1.597, "bond_order": 0.66, "charge": -0.57, "hydrogen_bonds_accepted": 0, "angle_from_the_leaving_atom": 118}]}, {"point": "held point 1", "what": "No lower saddle was found for this part, in which Si2–F9 forms. In its place this is the structure relaxed with Si2–F9 held apart, from which DFT falls to the bonded side when it's let go.", "force_left_on_that_bond_eV_per_ang": 0.03, "free_energy_at_25_C_kJ_per_mol": {"ωB97M-V": 38.2, "PBE0-D3(BJ)": 36.9, "r²SCAN-D4": 32.5, "LC-ωPBE-D3(BJ)": 40.9, "ωB97M-V in C-PCM": 40.0}, "energy_without_thermal_terms_by_ωB97M-V_kJ_per_mol": -33.6, "note": "By ωB97M-V, with the thermal terms, it lies under a neighbouring minimum, and so is no barrier from that side.", "centre": "Si2", "centre's_charge": 2.02, "centre's_neighbours": [{"atoms": "Si2–C5", "group": "CH₂(Si), which leaves", "length_ang": 1.811, "bond_order": 0.83, "charge": -1.16}, {"atoms": "Si2–F1", "group": "F", "length_ang": 1.597, "bond_order": 0.65, "charge": -0.57, "hydrogen_bonds_accepted": 0, "angle_from_the_leaving_atom": 114}, {"atoms": "Si2–F3", "group": "F", "length_ang": 1.604, "bond_order": 0.65, "charge": -0.58, "hydrogen_bonds_accepted": 0, "angle_from_the_leaving_atom": 111}, {"atoms": "Si2–F4", "group": "F", "length_ang": 1.597, "bond_order": 0.66, "charge": -0.56, "hydrogen_bonds_accepted": 0, "angle_from_the_leaving_atom": 115}, {"atoms": "Si2–F9", "group": "F", "length_ang": 3.279, "bond_order": 0, "charge": -0.67, "hydrogen_bonds_accepted": 3, "angle_from_the_leaving_atom": 79}]}, {"point": "intermediate 1", "what": "an adduct", "molecules": "Si₂CH₅F₄⁻ + H₂O₂ + 3 H₂O", "free_energy_at_25_C_kJ_per_mol": {"ωB97M-V": -3.8, "PBE0-D3(BJ)": 0.3, "r²SCAN-D4": -5.2, "LC-ωPBE-D3(BJ)": 3.7, "ωB97M-V in C-PCM": -9.2}, "energy_without_thermal_terms_by_ωB97M-V_kJ_per_mol": -81.5, "centre": "Si2", "centre's_charge": 1.95, "centre's_neighbours": [{"atoms": "Si2–C5", "group": "CH₂(Si), which leaves", "length_ang": 1.857, "bond_order": 0.76, "charge": -1.13}, {"atoms": "Si2–F1", "group": "F", "length_ang": 1.65, "bond_order": 0.59, "charge": -0.58, "hydrogen_bonds_accepted": 1, "angle_from_the_leaving_atom": 122}, {"atoms": "Si2–F3", "group": "F", "length_ang": 1.733, "bond_order": 0.48, "charge": -0.62, "hydrogen_bonds_accepted": 1, "angle_from_the_leaving_atom": 93}, {"atoms": "Si2–F4", "group": "F", "length_ang": 1.641, "bond_order": 0.6, "charge": -0.6, "hydrogen_bonds_accepted": 0, "angle_from_the_leaving_atom": 121}, {"atoms": "Si2–F9", "group": "F", "length_ang": 1.729, "bond_order": 0.48, "charge": -0.62, "hydrogen_bonds_accepted": 1, "angle_from_the_leaving_atom": 94}]}, {"point": "saddle 1", "what": "Between the two ends of its descents, Si2–O7 forms, H18 moves from O7 to O10 and H21 moves from O10 to O11.", "unstable_mode_per_cm": "641i", "that_mode_mostly_changes": ["O11–H21", "O10–H21"], "free_energy_at_25_C_kJ_per_mol": {"ωB97M-V": 60.7, "PBE0-D3(BJ)": 64.8, "r²SCAN-D4": 43.1, "LC-ωPBE-D3(BJ)": 69.1, "ωB97M-V in C-PCM": 59.6}, "energy_without_thermal_terms_by_ωB97M-V_kJ_per_mol": -25.2, "note": "By ωB97M-V, with the thermal terms, it lies under a neighbouring minimum, and so is no barrier from that side.", "centre": "Si2", "centre's_charge": 1.86, "centre's_neighbours": [{"atoms": "Si2–C5", "group": "CH₂(Si), which leaves", "length_ang": 1.922, "bond_order": 0.67, "charge": -1.11}, {"atoms": "Si2–F1", "group": "F", "length_ang": 1.74, "bond_order": 0.48, "charge": -0.62, "hydrogen_bonds_accepted": 1, "angle_from_the_leaving_atom": 174}, {"atoms": "Si2–F3", "group": "F", "length_ang": 1.776, "bond_order": 0.44, "charge": -0.62, "hydrogen_bonds_accepted": 1, "angle_from_the_leaving_atom": 92}, {"atoms": "Si2–F4", "group": "F", "length_ang": 1.725, "bond_order": 0.48, "charge": -0.65, "hydrogen_bonds_accepted": 0, "angle_from_the_leaving_atom": 96}, {"atoms": "Si2–O7", "group": "O(O)", "length_ang": 1.88, "bond_order": 0.45, "charge": -0.51, "hydrogen_bonds_accepted": 1, "angle_from_the_leaving_atom": 87}, {"atoms": "Si2–F9", "group": "F", "length_ang": 1.706, "bond_order": 0.5, "charge": -0.66, "hydrogen_bonds_accepted": 0, "angle_from_the_leaving_atom": 96}], "other_changing_bonds": [{"atoms": "O7–H18", "length_ang": 1.491, "bond_order": 0.2}, {"atoms": "O10–H18", "length_ang": 1.041, "bond_order": 0.63}, {"atoms": "O10–H21", "length_ang": 1.191, "bond_order": 0.44}, {"atoms": "O11–H21", "length_ang": 1.233, "bond_order": 0.4}]}, {"point": "intermediate 2", "what": "an adduct", "molecules": "Si₂CH₆O₂F₄²⁻ + H₃O⁺ + 2 H₂O", "free_energy_at_25_C_kJ_per_mol": {"ωB97M-V": 63.1, "PBE0-D3(BJ)": 69.6, "r²SCAN-D4": 49.7, "LC-ωPBE-D3(BJ)": 73.4, "ωB97M-V in C-PCM": 62.7}, "energy_without_thermal_terms_by_ωB97M-V_kJ_per_mol": -32.9, "centre": "Si2", "centre's_charge": 1.86, "centre's_neighbours": [{"atoms": "Si2–C5", "group": "CH₂(Si), which leaves", "length_ang": 1.923, "bond_order": 0.67, "charge": -1.1}, {"atoms": "Si2–F1", "group": "F", "length_ang": 1.739, "bond_order": 0.48, "charge": -0.62, "hydrogen_bonds_accepted": 1, "angle_from_the_leaving_atom": 174}, {"atoms": "Si2–F3", "group": "F", "length_ang": 1.807, "bond_order": 0.41, "charge": -0.6, "hydrogen_bonds_accepted": 1, "angle_from_the_leaving_atom": 91}, {"atoms": "Si2–F4", "group": "F", "length_ang": 1.723, "bond_order": 0.48, "charge": -0.65, "hydrogen_bonds_accepted": 0, "angle_from_the_leaving_atom": 96}, {"atoms": "Si2–O7", "group": "O(O)", "length_ang": 1.849, "bond_order": 0.48, "charge": -0.53, "hydrogen_bonds_accepted": 1, "angle_from_the_leaving_atom": 87}, {"atoms": "Si2–F9", "group": "F", "length_ang": 1.707, "bond_order": 0.5, "charge": -0.66, "hydrogen_bonds_accepted": 0, "angle_from_the_leaving_atom": 95}]}, {"point": "saddle 2", "what": "Between the two ends of its descents, C5–O7 forms, Si2–C5 breaks and O7–O8 breaks.", "unstable_mode_per_cm": "518i", "that_mode_mostly_changes": ["O7–O8", "C5–O7"], "free_energy_at_25_C_kJ_per_mol": {"ωB97M-V": 110.7, "PBE0-D3(BJ)": 108.1, "r²SCAN-D4": 61.9, "LC-ωPBE-D3(BJ)": 142.8, "ωB97M-V in C-PCM": 104.4}, "energy_without_thermal_terms_by_ωB97M-V_kJ_per_mol": 22.3, "centre": "Si2", "centre's_charge": 1.91, "centre's_neighbours": [{"atoms": "Si2–C5", "group": "CH₂(Si), which leaves", "length_ang": 2.007, "bond_order": 0.51, "charge": -1.02}, {"atoms": "Si2–F1", "group": "F", "length_ang": 1.747, "bond_order": 0.46, "charge": -0.62, "hydrogen_bonds_accepted": 1, "angle_from_the_leaving_atom": 90}, {"atoms": "Si2–F3", "group": "F", "length_ang": 1.69, "bond_order": 0.53, "charge": -0.62, "hydrogen_bonds_accepted": 1, "angle_from_the_leaving_atom": 169}, {"atoms": "Si2–F4", "group": "F", "length_ang": 1.683, "bond_order": 0.53, "charge": -0.64, "hydrogen_bonds_accepted": 0, "angle_from_the_leaving_atom": 95}, {"atoms": "Si2–O7", "group": "O(O)", "length_ang": 1.773, "bond_order": 0.52, "charge": -0.49, "hydrogen_bonds_accepted": 0, "angle_from_the_leaving_atom": 72}, {"atoms": "Si2–F9", "group": "F", "length_ang": 1.751, "bond_order": 0.46, "charge": -0.63, "hydrogen_bonds_accepted": 1, "angle_from_the_leaving_atom": 94}], "other_changing_bonds": [{"atoms": "C5–O7", "length_ang": 2.232, "bond_order": 0.24}, {"atoms": "O7–O8", "length_ang": 1.706, "bond_order": 0.66}]}, {"point": "the products' complex", "molecules": "Si₂CH₇O₂F₄⁻ + 3 H₂O", "free_energy_at_25_C_kJ_per_mol": {"ωB97M-V": -311.3, "PBE0-D3(BJ)": -293.8, "r²SCAN-D4": -310.0, "LC-ωPBE-D3(BJ)": -299.8, "ωB97M-V in C-PCM": -318.1}, "energy_without_thermal_terms_by_ωB97M-V_kJ_per_mol": -409.3, "centre": "Si2", "centre's_charge": 1.97, "centre's_neighbours": [{"atoms": "Si2–C5", "group": "CH₂(O)(Si), which leaves", "length_ang": 3.017, "bond_order": 0, "charge": -0.43}, {"atoms": "Si2–F1", "group": "F", "length_ang": 1.698, "bond_order": 0.51, "charge": -0.62, "hydrogen_bonds_accepted": 0}, {"atoms": "Si2–F3", "group": "F", "length_ang": 1.687, "bond_order": 0.53, "charge": -0.65, "hydrogen_bonds_accepted": 0}, {"atoms": "Si2–F4", "group": "F", "length_ang": 1.695, "bond_order": 0.51, "charge": -0.65, "hydrogen_bonds_accepted": 0}, {"atoms": "Si2–O7", "group": "OH", "length_ang": 1.736, "bond_order": 0.58, "charge": -0.9, "hydrogen_bonds_accepted": 1}, {"atoms": "Si2–O8", "group": "OH(C)", "length_ang": 1.929, "bond_order": 0.37, "charge": -0.56, "hydrogen_bonds_accepted": 0}, {"atoms": "Si2–F9", "group": "F", "length_ang": 1.711, "bond_order": 0.48, "charge": -0.62, "hydrogen_bonds_accepted": 1}]}], "barrier": {"at_25_C_kJ_per_mol": {"ωB97M-V": 114.4, "PBE0-D3(BJ)": 108.1, "r²SCAN-D4": 67.1, "LC-ωPBE-D3(BJ)": 142.8, "ωB97M-V in C-PCM": 113.6}, "range_over_the_methods_kJ_per_mol": 75.7, "that_range_as_percent_of_ωB97M-V's_barrier": 66, "by_ωB97M-V_it_runs": "from intermediate 1 to saddle 2", "its_parts_by_ωB97M-V_kJ_per_mol": {"energy_in_a_vacuum": 106.4, "the_continuum": -2.6, "zero_point_energy": -1.6, "thermal_enthalpy": -6.8, "minus_T_times_entropy": 19.0}, "the_same_rise_by_the_structures'_B3LYP-D4_kJ_per_mol": 101.5}, "rates": [{"celsius": 25, "barrier_by_ωB97M-V_kJ_per_mol": 114.4, "log10_of_the_rate_per_second_with_1_mol_per_L_of_etchant_with_its_parts_together": {"ωB97M-V": -7.3, "PBE0-D3(BJ)": -6.1, "r²SCAN-D4": 1.0, "LC-ωPBE-D3(BJ)": -12.2, "ωB97M-V in C-PCM": -7.1}}, {"celsius": 80, "barrier_by_ωB97M-V_kJ_per_mol": 125.0, "log10_of_the_rate_per_second_with_1_mol_per_L_of_etchant_with_its_parts_together": {"ωB97M-V": -5.6, "PBE0-D3(BJ)": -5.2, "r²SCAN-D4": 1.6, "LC-ωPBE-D3(BJ)": -10.4, "ωB97M-V in C-PCM": -4.7}}], "net_reaction": {"about": "That bond's reaction with the neutral reagent, between separate molecules in the continuum with no explicit water, each at 1 mol/L but for water, which is pure. The path's own products may differ from these, as by taking up water. Against eight measured equilibria, ωB97M-V's net reactions are 28 kJ/mol (109%) too favourable for the four in which HF replaces a borate's OH, and 6 (47%) off on average for the rest.", "smiles": "F[Si](F)(F)C[SiH3] + OO >> F[Si](F)(F)OC[SiH3] + O", "free_energy_at_25_C_kJ_per_mol": {"ωB97M-V": -290.3, "PBE0-D3(BJ)": -282.9, "r²SCAN-D4": -286.9, "LC-ωPBE-D3(BJ)": -287.0, "CCSD(T)": -300.7, "ωB97M-V in C-PCM": -293.1}, "energy_without_thermal_terms_by_ωB97M-V_kJ_per_mol": -305.4}, "other_saddles_or_held_points": {"about": "These are the structures' own B3LYP-D4 energies, with no thermal terms, above the reactants' complex. None is on the paths above.", "list": [{"between": ["the products' complex", "intermediate 1"], "is_a_saddle": true, "energy_kJ_per_mol": 70.2, "changing_bonds_ang": ["Si–C 2.01", "C–O 2.27", "O–O 1.70", "O–H 1.04", "O–H 1.49"]}]}, "starts_in_the_search": 7889, "series": ["Si–CH₂SiH₃, with OH or F on the centre, in which what changes is the number of F groups on the centre", "SiF₃ bound to a bridging C, in which what changes is the group that leaves", "SiF–CH₂SiH₃, with F or CH₂SiH₃ on the centre, in which what changes is the number of CH₂SiH₃ groups on the centre", "SiF₃ bound to SiH₃ through a bridge, in which what changes is the bridge", "SiF₃–CH₂SiH₃ with each etchant"], "structures_ang": {"the separate cluster": ["F 0.192 -0.428 2.384", "Si 0.651 -1.024 0.973", "F -0.305 -2.278 0.713", "F 2.100 -1.648 1.229", "C 0.609 0.200 -0.362", "Si -1.062 0.958 -0.806", "H 1.299 1.018 -0.084", "H 1.024 -0.279 -1.268", "H -1.998 -0.102 -1.254", "H -1.639 1.645 0.375", "H -0.871 1.939 -1.900"], "the reactants' complex": ["F -0.052 3.304 0.615", "Si -0.417 1.801 0.155", "F -2.003 1.901 -0.046", "F -0.159 0.964 1.491", "C 0.584 1.409 -1.312", "Si -0.187 1.792 -2.988", "O -0.552 -1.771 -0.970", "O -1.388 -0.698 -0.493", "F 1.415 -1.874 0.621", "O -2.344 -1.704 1.794", "O 3.123 0.076 0.912", "O 0.111 -2.246 2.809", "H 1.521 1.988 -1.229", "H 0.849 0.341 -1.302", "H -1.369 0.931 -3.228", "H 0.817 1.546 -4.053", "H -0.612 3.214 -3.048", "H 0.243 -1.764 -0.340", "H -1.812 -1.088 0.324", "H -1.480 -1.933 2.231", "H -2.812 -2.547 1.699", "H 2.457 -0.651 0.771", "H 3.006 0.669 0.156", "H 0.665 -2.090 1.989", "H 0.394 -1.571 3.443"], "held point 1": ["F 1.687 -0.844 1.783", "Si 1.066 0.621 1.909", "F 1.141 0.947 3.477", "F 2.120 1.625 1.253", "C -0.626 0.774 1.281", "Si -1.933 -0.364 2.022", "O -0.573 1.139 -3.254", "O 0.060 1.745 -2.104", "F 1.497 -0.156 -1.248", "O 4.043 -0.106 -0.726", "O -0.223 -2.052 -1.023", "O -2.268 -0.602 -2.070", "H -0.947 1.819 1.445", "H -0.598 0.609 0.192", "H -2.112 -0.075 3.466", "H -1.526 -1.783 1.865", "H -3.218 -0.148 1.315", "H -1.257 0.544 -2.839", "H 0.669 1.009 -1.769", "H 4.131 0.450 0.062", "H 3.065 -0.117 -0.914", "H -0.272 -2.323 -0.094", "H 0.484 -1.342 -1.059", "H -1.599 -1.164 -1.598", "H -2.810 -0.203 -1.373"], "intermediate 1": ["F 0.518 1.054 -1.841", "Si -0.171 1.588 -0.440", "F -1.718 1.429 -1.204", "F -0.455 3.201 -0.330", "C -0.616 0.429 0.942", "Si -1.431 1.258 2.410", "O -2.499 -0.705 -2.660", "O -2.160 -1.774 -1.752", "F 1.419 1.880 0.172", "O 0.491 -1.809 -2.145", "O 1.737 -2.404 0.218", "O 3.223 -0.128 0.563", "H 0.287 -0.077 1.317", "H -1.314 -0.341 0.575", "H -2.695 1.932 2.013", "H -1.755 0.260 3.463", "H -0.535 2.282 3.011", "H -2.265 0.101 -2.143", "H -1.171 -1.860 -1.883", "H 0.636 -0.851 -2.228", "H 0.937 -2.050 -1.294", "H 2.273 -1.591 0.400", "H 1.071 -2.423 0.922", "H 3.588 -0.028 1.456", "H 2.604 0.626 0.456"], "saddle 1": ["F -0.757 -0.485 -2.379", "Si 0.418 -0.911 -1.169", "F -0.964 -1.510 -0.227", "F 1.620 -0.287 -2.237", "C 1.623 -1.244 0.291", "Si 3.399 -0.770 0.034", "O 0.176 0.811 -0.455", "O -0.721 1.715 -1.166", "F 0.575 -2.459 -1.869", "O -0.404 1.164 1.975", "O -2.322 -0.247 1.598", "O -3.264 1.666 0.015", "H 1.279 -0.751 1.215", "H 1.591 -2.326 0.507", "H 4.043 -1.500 -1.092", "H 4.229 -1.082 1.240", "H 3.582 0.688 -0.208", "H -0.091 1.087 0.985", "H -2.863 0.385 1.041", "H -0.674 2.086 2.123", "H -1.379 0.484 1.908", "H -1.875 -0.831 0.925", "H -0.965 1.152 -1.936", "H -2.381 1.743 -0.419", "H -3.875 1.425 -0.698"], "intermediate 2": ["F -0.675 -0.791 -2.422", "Si 0.482 -0.959 -1.133", "F -0.892 -1.652 -0.186", "F 1.665 -0.314 -2.207", "C 1.629 -1.051 0.407", "Si 3.367 -0.439 0.184", "O 0.013 0.741 -0.580", "O -0.874 1.513 -1.447", "F 0.830 -2.541 -1.673", "O -0.608 1.431 1.904", "O -2.368 -0.328 1.358", "O -3.382 1.242 -0.374", "H 1.193 -0.504 1.259", "H 1.679 -2.106 0.727", "H 4.129 -1.205 -0.840", "H 4.158 -0.564 1.449", "H 3.433 1.002 -0.186", "H -0.261 1.249 0.981", "H -2.897 0.272 0.704", "H 0.109 1.180 2.507", "H -1.689 0.334 1.762", "H -1.795 -0.915 0.753", "H -1.022 0.869 -2.177", "H -2.505 1.469 -0.777", "H -3.717 2.068 0.009"], "saddle 2": ["F -1.155 -1.551 -0.239", "Si 0.440 -1.049 -0.748", "F -0.279 -0.303 -2.083", "F 0.637 -2.549 -1.486", "C 1.200 -1.610 1.024", "Si 0.929 -0.757 2.654", "O 0.428 0.364 0.324", "O -0.032 1.907 -0.243", "F 1.999 -0.582 -1.395", "O -2.318 1.473 -1.364", "O -3.109 -0.047 0.783", "O 1.973 2.040 -1.900", "H 0.728 -2.605 1.090", "H 2.279 -1.714 0.837", "H 1.719 0.491 2.809", "H 1.369 -1.651 3.771", "H -0.503 -0.463 2.922", "H -1.989 0.754 -1.933", "H -2.813 0.375 1.604", "H -2.754 1.001 -0.610", "H 1.742 2.220 -2.825", "H -2.365 -0.638 0.521", "H -0.932 1.770 -0.713", "H 0.685 2.057 -0.946", "H 2.122 1.067 -1.852"], "the products' complex": ["F -0.746 1.089 1.943", "Si -0.152 -0.490 1.751", "F 0.367 -0.530 3.356", "F -1.679 -1.115 2.136", "C -1.949 0.372 -0.513", "Si -1.838 2.269 -0.386", "O 0.463 -2.066 1.361", "O -0.785 -0.356 -0.066", "F 1.337 0.160 1.216", "O 0.943 -0.519 -1.984", "O 2.183 -2.537 -0.633", "O 2.313 1.630 -0.849", "H -2.811 0.005 0.063", "H -2.119 0.086 -1.563", "H -2.491 2.823 0.822", "H -0.434 2.734 -0.477", "H -2.574 2.815 -1.563", "H 1.963 1.217 -0.031", "H -0.096 -0.420 -0.812", "H 1.467 -1.283 -1.635", "H 1.493 0.271 -1.782", "H 2.021 -3.436 -0.953", "H 1.549 -2.409 0.128", "H 1.792 2.441 -0.954", "H -0.216 -2.750 1.426"]}, "run_times": ["search by a learned potential (OrbMol-v2) plus a model of solvation (25 atoms): 538 s on 32 vCPUs (AMD EPYC).", "convergence of saddles, with the descents to their ends, by B3LYP-D4 in C-PCM water, in PySCF, 4 runs (25 atoms): 660 to 1,012 s each on 8 vCPUs (AMD EPYC).", "relaxation of the lowest candidates by B3LYP-D4 in C-PCM water, in PySCF, 5 runs (25 atoms): 45 to 541 s each on 8 vCPUs (AMD EPYC, Intel Xeon).", "vibrations by B3LYP-D4 in C-PCM water, in PySCF, 7 runs (25 atoms): 680 to 1,179 s each on 16 vCPUs (AMD EPYC, Intel Xeon).", "def2-TZVPD single points in PySCF, in four functionals in SMD water, and in ωB97M-V also in C-PCM and a vacuum, 14 runs (3 to 25 atoms): 18 to 1,571 s each on 4 vCPUs (AMD EPYC, Intel Xeon).", "search by a learned potential (OrbMol-v2) plus a model of solvation, 3 runs (11 to 14 atoms): 21 to 355 s each on 16 vCPUs (AMD EPYC, Intel Xeon).", "relaxation of the lowest candidates by B3LYP-D4 in C-PCM water, in PySCF, 5 runs (3 to 14 atoms): 17 to 152 s each on 4 vCPUs (AMD EPYC).", "vibrations by B3LYP-D4 in C-PCM water, in PySCF, 5 runs (3 to 14 atoms): 7 to 247 s each on 4 vCPUs (AMD EPYC).", "search by a learned potential (OrbMol-v2) plus a model of solvation, 2 runs (3 to 4 atoms): 10 to 60 s each on 4 vCPUs (AMD EPYC)."]}